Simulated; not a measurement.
{"fragment": "Ni", "formula": "Ni", "covered_by": "CH3*, 6 in the cell, or 5.2 a nm²", "face": "NiSi₂(111)", "about": "Part of a network of reactions for the thermal atomic layer deposition of NiSi2 on itself. The slab was cut from the crystal at rev-vdW-DF2's lattice (a = 5.437 Å), and is 10.9 Å thick, with its lowest 50% of atoms held and Si outermost. In rev-vdW-DF2 it had the lowest surface energy of 18 endings of 9 low-index faces that aren't polar, each in its smallest cell, at chemical potentials midway between those of the film's equilibria with its two neighbouring solids. In rev-vdW-DF2's tests of this slab with Cl, CO and an adatom, a finer k-mesh than the energies' moved an energy of adsorption by up to 0.02 eV (2.5%), a wider cell (where the site was the same) by 0.009 eV (1.1%), and more held layers by 0.01 eV (1.2%), where the percentages are of those energies' mean size.", "method": "Plane-wave PAW DFT in our DFT code. rev-vdW-DF2 made the structures and vibrations, from starts that learned potentials proposed, and r²SCAN+rVV10, optB88-vdW and RPBE are single points on those structures. optB88-vdW is close kin to rev-vdW-DF2, so their agreement shows little. RPBE has no dispersion, so it binds large fragments too weakly, to the slab and to each other. A star marks what is adsorbed. Energies are electronic, with no zero-point energy unless they say so. PET-MAD ran with D3 dispersion. The slab is Ni36Si72, with its lowest 54 atoms held, in a cell of 1.15 nm² by 27.5 Å, with a dipole correction. Its k-mesh is 2×2 shifted for structures and 3×3 shifted for energies, which are extrapolated from a Gaussian smearing of 0.2 eV. Each energy had a search for lower electronic states. rev-vdW-DF2's also tested for a magnet, and the other methods have spin only where it found one. In a bond or a structure the slab's atoms are marked (s) and the layer's (l), and z is from the slab's highest atom under the layer alone. Atoms count as bonded within 1.22 times the sum of their covalent radii plus 0.1 Å, and hollows of different stacking aren't told apart. Wavenumbers are with the slab held still, so by the reduced mass the stretch of a bond to one of its atoms is too low, by up to about half where that atom is much the lighter. The layer is held still too, so the stretch of a heavy atom's bond to one of its light atoms can be several times too low. The layer's copies are spectators, and whatever the equation names is added to them. Every structure has that same count, which stay whole on the slab but are arranged anew, and its energy is taken against the layer alone, as its own search arranged it, which needn't be the lowest way. What is added can squeeze the spectators into the rest of a small cell, which can cost more than on a wide face at this coverage. Only a metal atom that is added, bare or in a complex, may bond to spectators, and not if one of its ligands is their like. Any other bond to one counts as another species, and so as another step. Whether such a layer would form, or last at a process's temperature, isn't tested here.", "the_layer_alone_in_rev-vdW-DF2": {"copies_by_their_bonds": {"C to 1 Si": 6}}, "known_errors": ["Against 9 binding energies of H, O and small molecules on Ru, Rh and Ir, derived from measurements, the mean absolute error was 0.33 eV (29% of the mean size) in rev-vdW-DF2, 0.49 (43%) in r²SCAN+rVV10, 0.33 (29%) in optB88-vdW and 0.29 (25%) in RPBE. In rev-vdW-DF2, all of them were too strong. RPBE's error is mostly that of NH₃ and two alkanes, which it binds too weakly or not at all. In rev-vdW-DF2, 7 differences between them of over 0.2 eV (0.61 on average) were 25% off, and 100% had the right sign. So rev-vdW-DF2 missed our pass mark (0.2 eV and 25%, with differences under 50% off and 85% right in sign). Trends between faces are barely tested. No measured case had a halogen, a precursor or a large ligand, or was on Mo or a compound.", "That check is of clean faces. Among spectators only two values were checked, water's binding among O on Ru and CO's barrier to burning among O on Rh (with 0.44 of a layer, against the measured 0.5), and the mean absolute error was 0.18 eV (20% of the mean size) in rev-vdW-DF2, 0.33 (37%) in r²SCAN+rVV10, 0.18 (21%) in optB88-vdW and 0.27 (30%) in RPBE. These are too few for a pass.", "A lower arrangement may exist. A fragment that is no step's reactant has seldom had such a start.", "Of 161 random states and tops on covered faces, a search twice as long from another seed found one lower by over 0.1 eV for 29 (18%), by 1.12 eV at most, and only a higher one for 25. It found one for 1 of the 2 that had none.", "In 14 random cases with no spin in the narrower cells, VASP's r²SCAN+rVV10 gave the saddles' heights over their two ends within 0.008 eV of this program's on average (1.0% of their mean size), and 0.04 eV at worst."], "search": "The learned potential PET-MAD relaxed 65 starts, and then 32 changes to the lowest. Another learned potential relaxed the lowest again. DFT relaxed 3 of the proposed structures.", "reaction": "Ni(solid) → Ni*", "its_energy_eV": {"covered": {"rev-vdW-DF2": -0.42, "r²SCAN+rVV10": -0.48, "optB88-vdW": -0.37, "RPBE": -0.42, "range": "0.11 eV, 26% of their mean size (0.11 eV without RPBE)", "signs": "agree"}, "clean": {"rev-vdW-DF2": -0.28, "r²SCAN+rVV10": -0.28, "optB88-vdW": -0.23, "RPBE": -0.4}}, "rise_from_the_clean_face_eV": {"rev-vdW-DF2": -0.14, "r²SCAN+rVV10": -0.2, "optB88-vdW": -0.14, "RPBE": -0.02, "range": "0.18 eV, 144% of their mean size (0.06 eV without RPBE)", "signs": "too near zero to tell"}, "in_rev-vdW-DF2": {"bonded": "Ni to 3 Ni and 4 Si", "bonded_on_the_clean_face": "Ni to 3 Ni and 4 Si", "bonds_to_the_slab_Å": {"Ni1–Si(s)": [2.21, 2.3, 2.3, 2.3], "Ni1–Ni(s)": [2.57, 2.57, 2.57]}, "bader_charge_e": -0.31, "work_function_eV": {"the_layer_alone": 4.17, "with_it": 4.13}, "wavenumbers_cm-1": "201 201 216", "to_the_nearest_spectators_Å": ["Ni1–C(l) 4.53", "Ni1–C(l) 4.54", "Ni1–C(l) 4.54"], "structure_Å": "Ni1 0.00 0.00 0.50; Si(s) 0.00 0.00 -1.71; Ni(s) -1.91 -1.10 -0.84; Ni(s) 0.00 2.20 -0.84; Ni(s) 1.90 -1.10 -0.84; Si(s) 1.95 1.13 0.05; Si(s) -1.95 1.13 0.04; Si(s) 0.00 -2.25 0.05; C(l) 3.73 -2.16 1.88; C(l) -3.74 -2.16 1.88; C(l) 0.00 4.32 1.88"}, "run_times": ["a search for a fragment's layers with the learned potential PET-MAD (180 atoms): 7,710 s on 16 vCPUs (AMD EPYC).", "anneals by molecular dynamics, and relaxations with a learned potential, and not DFT (132 atoms): 97 s on one shared H100.", "relaxations with a learned potential, and not DFT, 2 runs (132 to 133 atoms): 1 s each on one shared H100.", "rev-vdW-DF2 relaxation of a slab in our DFT code, 7 runs (132 to 133 atoms): 87 to 442 s each on 16 vCPUs (AMD EPYC, Intel Xeon).", "rev-vdW-DF2 single point on a slab in our DFT code, with a search for lower electronic states, 3 runs (132 to 133 atoms): 97 to 458 s each on 16 vCPUs (AMD EPYC, Intel Xeon).", "a search for a fragment's poses with the learned potential PET-MAD (109 atoms): 144 s on 16 vCPUs (AMD EPYC).", "a search for a fragment's poses among spectators with the learned potential PET-MAD (133 atoms): 518 s on 16 vCPUs (AMD EPYC).", "r²SCAN+rVV10 single point on a slab in our DFT code, with a search for lower electronic states, 2 runs (132 to 133 atoms): 200 to 1,406 s each on 16 vCPUs (AMD EPYC, Intel Xeon).", "optB88-vdW single point on a slab in our DFT code, with a search for lower electronic states, 2 runs (132 to 133 atoms): 69 to 85 s each on 16 vCPUs (AMD EPYC).", "RPBE single point on a slab in our DFT code, with a search for lower electronic states, 2 runs (132 to 133 atoms): 65 to 90 s each on 16 vCPUs (AMD EPYC, Intel Xeon).", "rev-vdW-DF2 force constants of an adsorbate by finite differences in our DFT code (133 atoms): 182 s on 16 vCPUs (Intel Xeon)."]}